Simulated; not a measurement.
{"formula": "Zr2TiNbN", "space_group": "P4/mmm", "property": "electric field gradients and quadrupole couplings", "method": {"name": "r²SCAN", "program": "dft", "known_error": "In our tests on 74 crystals, 83 quadrupole couplings of various elements lay typically 10% from the measured ones, and within 25% four times in five, though small ones can be far off."}, "notes": ["The gradients are for atoms at rest. Vzz is the tensor's principal value of largest size. A coupling is the size of eQVzz/h, for the isotope's tabulated quadrupole moment Q (Stone, IAEA, INDC(NDS)-0833, 2021)."], "caution": "Some of these results are doubtful; see the notes after them.", "structure": {"cell": {"a": 4.58, "c": 4.029}, "sites": [["Zr", "2e", 0, 0.5, 0.5], ["Ti", "1a", 0, 0, 0], ["Nb", "1c", 0.5, 0.5, 0], ["N", "1b", 0, 0, 0.5]], "relaxed_in": "r²SCAN", "starting_structure": "a calculated one from the Alexandria database"}, "values": {"sites": {"Zr": {"Vzz_1e21_V_per_m2": -9.46, "asymmetry": 0.14, "isotope": "91Zr", "quadrupole_coupling_size_MHz": 40.3, "highest_NQR_line_MHz": 12.0}, "Ti": {"Vzz_1e21_V_per_m2": -10.4, "asymmetry": 0.0, "isotope": "49Ti", "quadrupole_coupling_size_MHz": 62.2, "highest_NQR_line_MHz": 13.3}, "Nb": {"Vzz_1e21_V_per_m2": 3.07, "asymmetry": 0.0, "Vzz_axis": "along c", "isotope": "93Nb", "quadrupole_coupling_size_MHz": 23.7, "highest_NQR_line_MHz": 3.96}, "N": {"Vzz_1e21_V_per_m2": -2.01, "asymmetry": 0.0, "isotope": "14N", "quadrupole_coupling_size_MHz": 0.993, "highest_NQR_line_MHz": 0.744}}}, "ground_state": {"method": "r²SCAN", "program": "dft", "energy_above_hull_meV_per_atom": 77, "magnetic_order": "none"}, "notes_on_the_results": {"notes": ["At Nb, a coarser mesh of k-points changes the gradient by 9%.", "By Löwdin's projections, Nb's d orbitals hold 4.41 electrons, and dxy + dx²−y² − (dxz + dyz)/2 − dz² is −0.06, with z along the axis of Vzz. These counts move charge from anions to cations, so they compare only between sites with like neighbours, and to about 0.03 electron. A positive imbalance makes Vzz more positive, but uneven p orbitals, which aren't counted, often outweigh it.", "At Zr, Ti and N, a coarser mesh of k-points may change the gradient by up to a quarter, or by 0.04 × 10²¹ V/m² where it is small."]}, "run_times": {"this_property": ["r²SCAN single point with electric field gradients, 2 runs (5 atoms): 15 s (2,178 k-points) and 28 s (4,536 k-points) on 4 vCPUs (AMD EPYC).", "r²SCAN single point (5 atoms, 1,008 k-points): 11 s on 4 vCPUs (AMD EPYC).", "Together these used 3.6 vCPU-minutes."]}}